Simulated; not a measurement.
{"formula": "NaBa3FeO6", "space_group": "R-3c", "property": "magnetic ground state among collinear orders", "method": {"name": "r²SCAN+U (U = 2.5 eV on Fe)", "program": "dft", "known_error": "On oxides and halides with a U in our tests, it told rightly whether a magnet has a net moment or is an antiferromagnet in 158 of 184, missed measured ordered moments by 0.3 μB on average, and gave an order to 10 of 11 that really have none. Its competing phases and elements may have used any of our builds. Put on one zero, their energies agreed within 0.13 meV per atom in nine of ten, but about one magnetic run in fifty ended in another state."}, "notes": ["The moments are spins alone, and a site's is that within a sphere whose radius is about 0.4 of its atom's shortest bond.", "In our tests on oxides, the gap in r²SCAN with a U missed measured ones by 0.5 eV on average, and was about as often too wide as too narrow."], "caution": "Some of these results are doubtful; see the notes after them.", "values": {"magnetic_order": "antiferromagnetic", "kind_of_order_is_decided_in_this_method": true, "net_moment_μB_per_formula_unit": 0.0, "site_moments_μB": {"Fe": [2.85, -2.85]}, "list_of_orders": [{"order": "the ground state's order (spins opposed in all of the Fe–Fe pairs at 5.87 Å, all at 6.11 Å and none at 6.98 Å)", "energy_meV_per_magnetic_atom": -2.6}, {"order": "spins opposed in half of the Fe–Fe pairs at 5.87 Å, half at 6.11 Å and 1/3 at 6.98 Å", "energy_meV_per_magnetic_atom": -0.7}, {"order": "spins opposed in all of the Fe–Fe pairs at 5.87 Å, 1/3 at 6.11 Å and 2/3 at 6.98 Å", "energy_meV_per_magnetic_atom": -0.6}, {"order": "parallel spins", "energy_meV_per_magnetic_atom": 0}]}, "structure": {"cell": {"a": 10.019, "c": 11.745}, "sites": [["Na", "6a", 0, 0, 0.25], ["Ba", "18e", 0.3561, 0, 0.25], ["Fe", "6b", 0, 0, 0], ["O", "36f", 0.0142, 0.1611, 0.4043]], "relaxed_in": "r²SCAN+U (U = 2.5 eV on Fe)", "starting_structure": "a guess, made by putting other elements into another crystal's structure, and relaxing or resizing it with learned potentials"}, "ground_state": {"method": "r²SCAN+U", "program": "dft", "energy_above_hull_meV_per_atom": 0}, "notes_on_the_results": {"notes": ["By their coarse meshes of k-points, the list's energies can be several meV off.", "Spins are opposed in all of the Fe–Fe pairs at 5.87 Å and in all at 6.11 Å. The spins form alternating (101) layers, 3.5 Å apart.", "This is the lowest state found from 12 collinear starts. The list's distances and energies, per Fe, are from rougher runs with fewer k-points, on the structure relaxed from parallel spins. With the full k-points, and relaxed only where that promised a gain, this state lies 2.5 meV per Fe below parallel spins. Relaxing this order promised next to no gain, so its structure is the one to which the parallel start relaxed. The list leaves out further states, from +0.5 up."]}}